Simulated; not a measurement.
{"formula": "Ba2SmMoO6", "space_group": "P-1", "property": "electronic permittivity and Born charges", "method": {"name": "HSE06 perturbation theory, with the ions held, on the structure from r²SCAN+U (U = 2.7 eV on Mo), in its magnetic order", "program": "our DFT code", "known_error": "In our tests of HSE06 on 15 magnetic insulators, beside four in which it gave no value or didn't finish, the electronic permittivity was typically 6% from the measured one, and no crystal's mean error was much over 10%, except in two compounds of Eu, whose values were 20 and 51% too high, but no tested crystal had 4f in the core or had a moment on a 4d or 5d metal."}, "notes": ["The indices and the reflectance, at normal incidence, hold well below the gap and above the vibrations, and the polarisability is by Clausius and Mossotti's relation. A single permittivity is a mean over directions, and the single index and the reflectance follow from the mean electronic permittivity. The principal indices are listed lowest first, and the birefringence is their spread.", "Tensors have x along a and y in the plane of a and b, and a Born tensor is that of the atom at its site's listed position, with a row for each direction of the field. An element's sites are numbered in the structure's order.", "The structure's stability wasn't tested in HSE06.", "The remaining notes are on the crystal's structure and ground state.", "Sm is calculated as trivalent, with its 4f electrons held in the core, so their moment and levels are left out. Its PAW file is pslibrary's, regenerated with an added f projector that was set by agreement with VASP.", "Sm's empty 4f level may really lie below the conduction band, and narrow the gap.", "The gap in r²SCAN+U may be too narrow, but a U on Mo or W can also open a gap in a crystal that is really a metal.", "r²SCAN+U can choose the wrong magnetic order, or give one to a crystal that really has none.", "A U can give moments to a compound with one d electron that really has none, as it does the metal SrVO₃, and VO₂, whose ions really pair.", "With a U, an order of the d orbitals can distort a crystal far more than it really does."], "caution": "Some of these results are doubtful; see the notes after them.", "values": {"electronic_permittivity": 4.6, "refractive_index": 2.14, "principal_refractive_indices": [2.127, 2.145, 2.159], "birefringence": 0.032, "reflectance_below_the_gap": 0.132, "electronic_polarisability_Å3_per_formula_unit": 20.0, "electronic_permittivity_tensor": [[4.55, -0.03, 0], [-0.03, 4.58, 0.01], [0, 0.01, 4.66]], "born_charges_e": [{"site": "Ba", "mean": 2.72, "tensor": [[2.69, 0.11, 0], [0.03, 2.69, 0.02], [-0.02, 0, 2.77]]}, {"site": "Sm", "mean": 5.03, "tensor": [[4.93, -0.36, -0.05], [0.26, 5.06, -0.01], [0.06, 0.12, 5.11]]}, {"site": "Mo", "mean": 6.62, "tensor": [[6.65, 0.63, 0.01], [0.53, 7.05, 0.03], [0.01, 0.02, 6.15]]}, {"site": "O1", "mean": -2.82, "tensor": [[-3.54, 1.39, 0], [1.28, -3.07, 0], [-0.01, -0.01, -1.84]]}, {"site": "O2", "mean": -2.81, "tensor": [[-1.82, -0.05, 0.04], [-0.09, -1.9, 0.06], [0.03, 0.03, -4.69]]}, {"site": "O3", "mean": -2.92, "tensor": [[-3.12, -1.58, -0.03], [-1.61, -3.78, -0.09], [-0.03, -0.09, -1.87]]}]}, "structure": {"cell": {"a": 5.965, "b": 5.98, "c": 6.001, "alpha": 119.13, "beta": 119.23, "gamma": 91.11}, "sites": [["Ba", "2i", 0.2486, 0.7458, 0.4959], ["Sm", "1a", 0, 0, 0], ["Mo", "1e", 0.5, 0.5, 0], ["O", "2i", 0.2303, 0.698, 0.0009], ["O", "2i", 0.2744, 0.278, 0.5314], ["O", "2i", 0.3008, 0.2298, 0.9818]], "relaxed_in": "r²SCAN+U (U = 2.7 eV on Mo)", "starting_structure": "a calculated one from the Materials Project"}, "ground_state": {"method": "r²SCAN+U", "program": "our DFT code", "energy_above_hull_meV_per_atom": 0, "magnetic_order_without_4f_moments": "antiferromagnetic"}, "notes_on_the_results": {"notes": ["Where the gap without exact exchange is narrow or closed, as it is here, HSE06's electronic permittivity can be far off.", "The remaining notes are on the crystal's structure and ground state.", "The crystal's relaxation began in space group I4/m with 10 atoms in the primitive cell, and didn't keep that symmetry."]}, "run_times": {"this_property": ["Our DFT code, HSE06 single point (20 atoms, 32 k-points, spin-polarised): 11 min on 16 vCPUs (Intel Xeon).", "Our DFT code, HSE06 DFPT permittivity and Born charges with their ground state (20 atoms, 32 k-points, spin-polarised): 44 min on 32 vCPUs (Intel Xeon).", "Together these used 26 vCPU-hours."]}}